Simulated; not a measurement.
{"formula": "Hg(AsF6)Cl", "space_group": "C2", "property": "electric field gradients and quadrupole couplings", "method": {"name": "r²SCAN", "program": "dft", "known_error": "These runs use's own PAW data, which differ from the ground state's."}, "notes": ["The gradients are for atoms at rest. Vzz is the tensor's principal value of largest size. A coupling is the size of eQVzz/h, for the isotope's tabulated quadrupole moment Q (Stone, IAEA, INDC(NDS)-0833, 2021). A site's number counts its element's sites in the structure's order.", "Spin–orbit coupling is left out, which can move the gradients at and beside Hg. In our tests it moved some heavy elements' by next to nothing, and Bi's in Bi₂Se₃ by over half.", "We haven't compared a gradient at Hg with measurement, so the known error doesn't cover it.", "The remaining notes are on the crystal's structure and ground state.", "The gap of a halide in r²SCAN is typically 25 to 35% too narrow, by our tests."], "structure": {"cell": {"a": 7.984, "b": 8.277, "c": 4.524, "beta": 103.69}, "sites": [["Hg", "2a", 0, 0, 0], ["As", "2a", 0, 0.5805, 0], ["Cl", "2b", 0, 0.1085, 0.5], ["F", "4c", 0.0956, 0.7374, 0.249], ["F", "4c", 0.101, 0.4371, 0.2533], ["F", "4c", 0.1777, 0.5866, 0.8372]], "relaxed_in": "r²SCAN", "starting_structure": "a calculated one from the Alexandria database"}, "values": {"sites": {"Hg": {"Vzz_1e21_V_per_m2": -30.9, "asymmetry": 0.29, "Vzz_axis": "along c", "isotope": "201Hg", "quadrupole_coupling_size_MHz": 289, "highest_NQR_line_MHz": 147}, "As": {"Vzz_1e21_V_per_m2": 1.61, "asymmetry": 0.06, "isotope": "75As", "quadrupole_coupling_size_MHz": 12.1, "highest_NQR_line_MHz": 6.06}, "Cl": {"Vzz_1e21_V_per_m2": 25.3, "asymmetry": 0.6, "isotope": "35Cl", "quadrupole_coupling_size_MHz": 50.0, "highest_NQR_line_MHz": 26.5}, "F1": {"Vzz_1e21_V_per_m2": 17.8, "asymmetry": 0.26}, "F2": {"Vzz_1e21_V_per_m2": 20.5, "asymmetry": 0.01}, "F3": {"Vzz_1e21_V_per_m2": 19.6, "asymmetry": 0.08}}}, "ground_state": {"method": "r²SCAN", "program": "dft", "energy_above_hull_meV_per_atom": 0, "magnetic_order": "none"}, "notes_on_the_results": {"notes": ["The remaining notes are on the crystal's structure and ground state.", "The crystal's relaxation began in space group P1 with 9 atoms in the primitive cell, and ended within 0.03 Å of the higher symmetry of space group C2."]}, "run_times": {"this_property": ["r²SCAN single point with electric field gradients (9 atoms, 288 k-points): 61 s on 4 vCPUs (Intel Xeon)."]}}